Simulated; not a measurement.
{"formula": "Co3Ni2Ga3", "space_group": "Pm", "property": "magnetocrystalline anisotropy and orbital moments", "method": {"name": "r²SCAN with spin–orbit coupling, in the projected form, by second variation, summed by tetrahedra, without the spins' canting", "program": "dft", "known_error": "On 20 ferromagnetic metals in our tests, given their measured structures and orders, it had the measured easy direction for 16 and the anisotropy constant within a factor of two for 10, but another order can reverse its sign. r²SCAN has no unique form for spins that can tilt. On 60 random magnets with small cells, in the DFT code but with smearing, older PAW data and coarser k-meshes, the spin–orbit part in its multicollinear form, which we trust less, differed from the projected form's by a median of 21%, and had the other sign for 6."}, "notes": ["The anisotropy field is 2K/M, the magnetic hardness is √(K/μ₀M²), and the bound on the energy product is for a coercivity as large as that field.", "The anisotropy is for 0 K, and includes the dipolar energy. We haven't tested the orbital moments against measurements.", "An element's sites are numbered as they come in the structure.", "The remaining notes are on the crystal's structure and ground state.", "r²SCAN puts the magnetic metals Cr, Fe and Co too low in energy beside many of their compounds, so one that has been made can seem unstable, most of all where that element is among its competing phases.", "r²SCAN can give a metal moments that are too large, or that the real one lacks, and can choose the wrong order."], "values": {"anisotropy_constant_MJ_per_m3": 0.21, "anisotropy_energy_meV_per_magnetic_atom": 0.041, "easy_axis": "[0.16 0 1]", "hard_axis": "[1 0 0.19]", "direction_is_clear_of_the_k_point_error": true, "anisotropy_field_T": 0.8, "magnetic_hardness_parameter": 0.78, "bound_on_the_energy_product_kJ_per_m3": 85, "spin_magnetisation_T": 0.65, "orbital_moments_μB": {"spins along [0.16 0 1]": {"Co1": 0.054, "Co2": 0.082, "Co3": 0.054, "Ni1": 0.012, "Ni2": 0.015, "Ga1": -0.001, "Ga2": -0.002}, "spins along b": {"Co1": 0.057, "Co2": 0.074, "Co3": 0.05, "Ni1": 0.018, "Ni2": 0.017, "Ga1": -0.002, "Ga2": -0.001}}}, "structure": {"cell": {"a": 4.952, "b": 4.054, "c": 4.986, "beta": 109.95}, "sites": [["Co", "1a", 0, 0, 0], ["Co", "1a", 0.5041, 0, 0.0089], ["Co", "1b", 0.7472, 0.5, 0.2588], ["Ni", "1a", 0.4999, 0, 0.5067], ["Ni", "1b", 0.2334, 0.5, 0.7477], ["Ga", "1a", -0.0006, 0, 0.502], ["Ga", "1b", 0.2524, 0.5, 0.2455], ["Ga", "1b", 0.7328, 0.5, 0.764]], "relaxed_in": "r²SCAN", "starting_structure": "a calculated one from the Open Quantum Materials Database"}, "ground_state": {"method": "r²SCAN", "program": "dft", "energy_above_hull_meV_per_atom": 52, "magnetic_order": "ferromagnetic"}, "notes_on_the_results": {"notes": ["Spin–orbit coupling is added to the collinear state by second variation. In r²SCAN the spin moments within atomic spheres are Co1 1.45, Co2 2.09, Co3 1.44, Ni1 0.31, Ni2 0.30 μB. The magnetic atoms are taken to be those of Co1, Co2 and Co3.", "The easiest direction is [0.16 0 1]. Spins along b cost 0.041 meV per magnetic atom more, and along [1 0 0.19], the hardest, 0.127. The barrier between the first two is K = 0.209 MJ/m³, to within about 0.020 from the k-points and how they are summed.", "In meV per magnetic atom, the energy along b less that along [0.16 0 1] is made of +0.048 from spin–orbit coupling in second variation with smearing, +0.002 from removing the smearing and −0.010 from the dipolar fields between the atoms (without a sample's shape). Half the change in each element's spin–orbit energy is Co +0.039, Ni +0.013, Ga −0.004. That splits what two elements cause together equally between them, and would add up to the first part if second order were exact.", "Orbital moments are means over a site's atoms, projected on orthogonalised (Löwdin) atomic orbitals, in second variation, and positive where parallel to the atom's spin.", "The dipolar part is summed over the spin density of the run without spin–orbit coupling. It leaves out each atom's field on itself, taking an atom to be all the points that lie nearest to it. With touching spheres as the atoms, it would be −0.009 meV per magnetic atom, in place of −0.010.", "In its projected form, r²SCAN sees the spin density only along the direction that is being tested, so a tilt of the spins away from that direction has no exchange field. Symmetry lets the spins cant when they lie along some of these directions. The projected form leaves out the energy of that canting, which can exceed the whole anisotropy, and reverse its sign.", "The finest k-mesh has 12,096 points. The directions' energies are summed on it by tetrahedra, which have no smearing but converge more slowly with the k-mesh. The density, the spin and orbital moments and the elements' shares have a Gaussian smearing of 0.1 eV. The PAW data and the cutoff, of 561 eV, are the defaults of the DFT code."]}, "run_times": {"this_property": ["r²SCAN single point (8 atoms, 448 k-points, spin-polarised): 50 s on 8 vCPUs (Intel Xeon).", "NumPy and SciPy, dipolar sum over the spin density: 4 s on 8 vCPUs (Intel Xeon).", "r²SCAN single point with force-theorem magnetic anisotropy, continued from the converged state, 2 runs (8 atoms, 448 k-points, spin-polarised): 7.9 min (3,584-point k-mesh for the non-self-consistent bands) and 17 min (12,096-point k-mesh for the non-self-consistent bands) on 8 vCPUs (Intel Xeon).", "Together these used 3.5 vCPU-hours."]}}